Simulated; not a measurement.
{"step": "Rh(C2H4)2(acac)* → Rh(C2H4)(acac)* + C2H4*", "covered_by": "Al*, 10 in the cell, or 5.6 a nm²", "abbreviations": {"acac": "acetylacetonate, C5H7O2"}, "face": "Rh(211)", "about": "Part of a network of reactions for the thermal atomic layer deposition of Rh on itself. The slab was cut from the crystal at rev-vdW-DF2's lattice (a = 3.811 Å), and is 8.4 Å thick, with its lowest 50% of atoms held. It has (111) terraces three atoms wide, between (100) steps. In rev-vdW-DF2's tests of this slab with Cl, CO and an adatom, a finer k-mesh than the energies' moved an energy of adsorption by up to 0.02 eV (1.3%), a wider cell (where the site was the same) by 0.006 eV (0.4%), and more held layers by 0.03 eV (1.7%), where the percentages are of those energies' mean size. The clean slab has no moment in rev-vdW-DF2, but r²SCAN+rVV10 has a magnetic state that is 2 meV an atom lower, which isn't used.", "method": "Plane-wave PAW DFT in our DFT code. rev-vdW-DF2 made the structures and vibrations, from starts that learned potentials proposed, and r²SCAN+rVV10, optB88-vdW and RPBE are single points on those structures. optB88-vdW is close kin to rev-vdW-DF2, so their agreement shows little. RPBE has no dispersion, so it binds large fragments too weakly, to the slab and to each other. A star marks what is adsorbed. Energies are electronic, with no zero-point energy unless they say so. PET-MAD ran with D3 dispersion. The slab is Rh120, with its lowest 60 atoms held, in a cell of 1.78 nm² by 27.5 Å, with a dipole correction. Its k-mesh is 2×2 shifted for structures and 2×2 shifted for energies, which are extrapolated from a Gaussian smearing of 0.2 eV. Each energy had a search for lower electronic states. rev-vdW-DF2's also tested for a magnet, and the other methods have spin only where it found one. In a bond or a structure the slab's atoms are marked (s) and the layer's (l), and z is from the slab's highest atom under the layer alone. Atoms count as bonded within 1.22 times the sum of their covalent radii plus 0.1 Å, and hollows of different stacking aren't told apart. Wavenumbers are with the slab held still, so by the reduced mass the stretch of a bond to one of its atoms is too low, by up to about half where that atom is much the lighter. The layer is held still too, so the stretch of a heavy atom's bond to one of its light atoms can be several times too low. The layer serves as the surface. Its atoms stay near their places in the lowest arrangement found in which all touch the slab, and none of the slab's moves by over about 1.8 Å. Each energy is taken against that layer alone. Whatever the equation names is added to the whole layer. Whether such a layer would form, or last at a process's temperature, isn't tested here. Each reactant and product is at its lowest found, in a cell of its own with the whole layer.", "the_layer_alone_in_rev-vdW-DF2": {"copies_by_their_bonds": {"Al to 5 Rh": 10}, "contacts_of_bonding_length_between_copies": {"Al–Al": 10}}, "search": "The learned potential PET-MAD began 64 scans, and refined the lowest. DFT tried 3 of its lowest paths, and a lower one may exist. Moves between sites are taken to be faster than the step.", "known_errors": ["Against 15 barriers of small molecules on Ru, Rh, Ir and NiAl, derived from measurements (three are those of functionals that match molecular beams, one of them RPBE), the mean absolute error was 0.41 eV (46% of the mean size) in rev-vdW-DF2, 0.50 (55%) in r²SCAN+rVV10, 0.35 (39%) in optB88-vdW and 0.16 (18%) in RPBE. On average rev-vdW-DF2 put the 7 from the gas 0.56 eV (77%) too low, the 5 splittings on the surface 0.29 eV (31%) too low and the 3 recombinations 0.28 eV (22%) too high. In rev-vdW-DF2, 29 differences between them of over 0.2 eV (0.87 on average) were 58% off, and 86% had the right sign. So rev-vdW-DF2 missed our pass mark (0.2 eV and 25%, with differences under 50% off and 85% right in sign). RPBE met it. Trends between faces are barely tested. No measured case had a halogen, a precursor or a large ligand, or was on Mo or a silicide.", "In all 26 whole reactions that were checked against tabulated enthalpies (of metal halides, carbonyls and RuO₄), all four methods put the way from the gaseous precursor to the film too far uphill, by a mean 1.6 to 1.9 eV a molecule (47% to 57% of the mean size). Their spread doesn't show this error, and how it's shared among the steps is unknown.", "That check is of clean faces. Among spectators only two values were checked, water's binding among O on Ru and CO's barrier to burning among O on Rh (with 0.44 of a layer, against the measured 0.5), and the mean absolute error was 0.18 eV (20% of the mean size) in rev-vdW-DF2, 0.33 (37%) in r²SCAN+rVV10, 0.18 (21%) in optB88-vdW and 0.27 (30%) in RPBE. These are too few for a pass.", "A lower arrangement may exist. A fragment that is no step's reactant has seldom had such a start.", "Of 161 random states and tops on covered faces, a search twice as long from another seed found one lower by over 0.1 eV for 29 (18%), by 1.12 eV at most, and only a higher one for 25. It found one for 1 of the 2 that had none.", "In 14 random cases with no spin in the narrower cells, VASP's r²SCAN+rVV10 gave the saddles' heights over their two ends within 0.008 eV of this program's on average (1.0% of their mean size), and 0.04 eV at worst."], "outcome": "On the lowest proposed path DFT couldn't converge this step's saddle, so the barrier is only an estimate, which may be too high or too low. The top is no stationary point: DFT relaxed it with its reacting coordinates held where PET-MAD's path was highest, and with springs on any other bond within the adsorbate that was about to part. Its distances from the slab were held too, as a first relaxation slid away from that point or was otherwise unsound. ", "top_above_the_reactants_eV": {"clean": {"r²SCAN+rVV10": 0.37, "optB88-vdW": 0.3, "RPBE": 0.38}}, "top_above_the_free_molecule_eV": {"clean": {"r²SCAN+rVV10": -3.01, "optB88-vdW": -2.46, "RPBE": 0.35}}, "in_rev-vdW-DF2": {"apart": {"Rh(C2H4)2(acac)*": "Rh to 1 Al and 2 Rh; O to 1 Al (×2)"}, "at_the_top": {"bonds_to_the_slab_Å": {"Rh1–Al(l)": [2.37, 2.45], "Rh1–Rh(s)": [2.62], "C8–Rh(s)": [2.13], "C11–Rh(s)": [2.52], "O19–Al(l)": [1.8], "O27–Al(l)": [1.84]}, "own_bonds_Å": {"Rh1–C2": 2.17, "Rh1–C5": 2.18, "C2–C5": 1.4, "Rh1–C11": 2.34, "C8–C11": 1.46, "C14–C18": 1.49, "C18–O19": 1.31, "C18–C20": 1.4, "C20–C22": 1.4, "C22–C23": 1.48, "Rh1–O27": 2.27, "C22–O27": 1.3}, "bader_charge_e": -1.81, "bader_charges_e": {"Rh1": -0.43, "C2": -0.1, "C5": -0.11, "C8": -0.12, "C11": -0.19, "C14": -0.01, "C18": 0.71, "O19": -1.36, "C20": -0.03, "C22": 0.7, "C23": -0.0, "O27": -1.3}, "work_function_eV": {"the_layer_alone": 4.77, "with_it": 4.12}, "wavenumbers_cm-1": "113i 23 46 67 68 72 102 117 121 124 128 136 140 148 160 186 186 203 252 274 307 350 373 411 429 435 467 474 506 573 597 609 634 790 791 834 879 884 895 913 925 937 941 962 976 1002 1011 1065 1155 1173 1182 1209 1252 1301 1311 1320 1350 1354 1372 1390 1407 1411 1420 1455 1490 1511 2620 2690 2868 2886 2960 2969 2985 2996 3023 3026 3049 3053 3090 3107 3112"}}, "notes": ["Rh(C2H4)2(acac)* is bound differently on the clean face (Rh to 2 Rh; C to 1 Rh (×3); H to 1 Rh; O to 1 Rh (×2)), so the two faces' values are of unlike states.", "Past the top further bonds part, to give Rh(C2H4)* + acac* + C2H4*, so the path doesn't end at the equation's products.", "The two faces' tops are bound in unlike ways, so their difference includes a change of path."], "doubts": ["Some of these results are doubtful; see the notes after them."], "notes_on_the_results": {"doubts": ["On PET-MAD 17 of 112 starts of Rh(C2H4)2(acac)* broke up, so it may split as it lands. Its state is only the lowest that stayed whole."]}, "run_times": ["a search for a fragment's layers with the learned potential PET-MAD (160 atoms): 5,094 s on 16 vCPUs (Intel Xeon).", "anneals by molecular dynamics, and relaxations with a learned potential, and not DFT (130 atoms): 38 s on one shared H100.", "relaxations with a learned potential, and not DFT (130 atoms): 1 s on one shared H100.", "rev-vdW-DF2 relaxation of a slab in our DFT code, 3 runs (130 atoms): 169 to 191 s each on 16 vCPUs (AMD EPYC, Intel Xeon).", "rev-vdW-DF2 single point on a slab in our DFT code, with a search for lower electronic states, 4 runs (130 to 157 atoms): 129 to 1,465 s each on 16 vCPUs (Intel Xeon).", "a search for a fragment's poses with the learned potential PET-MAD (157 atoms): 3,822 s on 16 vCPUs (AMD EPYC).", "a search for a step's saddles with the learned potential PET-MAD (157 atoms): 8,579 s on 16 vCPUs (AMD EPYC).", "rev-vdW-DF2 search for a saddle and its ends in our DFT code, with the learned potential PET-MAD choosing the steps (157 atoms): 33,904 s on 16 vCPUs (Intel Xeon).", "r²SCAN+rVV10 single point on a slab in our DFT code, with a search for lower electronic states, 2 runs (130 to 157 atoms): 261 to 562 s each on 16 vCPUs (AMD EPYC, Intel Xeon).", "optB88-vdW single point on a slab in our DFT code, with a search for lower electronic states, 2 runs (130 to 157 atoms): 231 to 249 s each on 16 vCPUs (Intel Xeon).", "RPBE single point on a slab in our DFT code, with a search for lower electronic states, 2 runs (130 to 157 atoms): 143 to 273 s each on 16 vCPUs (Intel Xeon).", "rev-vdW-DF2 relaxation of a held top in our DFT code, with the learned potential PET-MAD choosing the steps (157 atoms): 418 s on 16 vCPUs (Intel Xeon).", "rev-vdW-DF2 force constants of an adsorbate by finite differences in our DFT code, 5 runs (157 atoms): 2,593 to 8,138 s each on 16 vCPUs (Intel Xeon)."]}